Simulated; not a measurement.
{"formula": "Au3SnP7", "space_group": "P2_1/m", "property": "point defect", "of": {"defect": "interstitial H"}, "method": {"name": "HSE06 supercell at one k-point, with the atoms held where r²SCAN left them after a search in PBEsol, and corrected for its size", "program": "VASP 6.6.1, with our DFT code for the band gap and the permittivities, and pydefect 0.10.1 for the correction", "known_error": "Hydrogen's levels were 0.09 eV from measured ones on average in eight semiconductors."}, "notes": ["Charges from +1 to −1 were calculated, in a supercell of 66 atoms whose images lie 10.4 Å apart. There, at one mean-value k-point, away from Γ, VASP relaxed 13 defect structures with PBEsol, and then, with r²SCAN, the best at each charge that the defect held. A relaxation stops, often at its first step in the second functional, once it is predicted to gain under 4 meV more in the first or 8 meV in the second, and that gain is counted. One that runs out of steps may have up to 50 meV left. The size correction (after Kumagai and Oba) uses a static permittivity of 16.7 to 19.2 by axis, from our DFT code's perturbation theory with r²SCAN. That functional gives this crystal a direct gap of only 0.41 eV, so the permittivity is a rough one, from a coarse k-mesh that avoids the points of high symmetry.", "Only its likeliest places were calculated, so a lower one may have been missed. Only the nearest neighbours are listed, so longer bonds may be left out."], "caution": "Some of these results are doubtful; see the notes after them.", "values": {"host_band_gap_eV": 0.47, "stable_charges": [1, -1], "further_charges_may_be_stable": true, "transition_levels": [{"charges": "+1/-1", "above_valence_band_eV": 0.43, "below_conduction_band_eV": 0.04}]}, "structure": {"cell": {"a": 6.331, "b": 11.06, "c": 6.449, "beta": 108.72}, "sites": [["Au", "2e", 0.0715, 0.25, 0.3157], ["Au", "4f", 0.3146, 0.6, 0.6881], ["Sn", "2e", 0.69, 0.25, 0.9585], ["P", "2e", 0.2635, 0.25, 0.7146], ["P", "4f", 0.1653, 0.0788, 0.8337], ["P", "4f", 0.2004, 0.5882, 0.2908], ["P", "4f", 0.2812, 0.0917, 0.195]], "relaxed_in": "r²SCAN", "starting_structure": "a calculated one from the Materials Project"}, "ground_state": {"method": "r²SCAN", "program": "our DFT code", "energy_above_hull_meV_per_atom": 0, "magnetic_order": "none"}, "notes_on_the_results": {"notes": ["VASP then ran HSE06 on three of the defect's structures and on the perfect cell, with the atoms held. Those are the states that were stable in r²SCAN or might become so, and the hybrid hasn't tested any other charge. The valence-band top is the perfect cell's highest level, moved by r²SCAN's step from its k-point to the true top, and the gap of 0.5 eV is HSE06's by our DFT code. These values leave out spin–orbit coupling, which widens the ground state's gap by 0.02 eV.", "As the Fermi level rises through the gap, the defect's charge goes from +1 to −1. (+1/−1) lies 0.43 eV above the valence-band top and 0.04 eV below the conduction-band bottom. It takes more than one electron at once, but there the charge 0 lies 0.03 eV higher by a hydrogen-like estimate, so near that a negative U isn't shown.", "Counting from the valence-band top, the study from r²SCAN's energies, in the same gap, has (+1/0) shallow, about 0.012 eV from the conduction-band bottom by a hydrogen-like model; (0/−1) at 0.47 eV.", "At a charge of +1, it has 2 Au at 1.69 to 1.74 Å. At a charge of −1, it has 1 P at 1.43 Å.", "A charge of 0 came out stable in r²SCAN, and here its energy is only an estimate, so the level that skips it may be false.", "The level (+1/−1) lies so near the conduction-band bottom that the charge −1 may not be stable.", "The remaining notes are on the crystal's structure and ground state.", "In r²SCAN, a gap as narrow as this crystal's is often half the real one, or less."]}, "run_times": {"this_property": ["Our DFT code, r²SCAN single point (22 atoms, 24 k-points): 18 s on 4 vCPUs (AMD EPYC).", "Our DFT code, HSE06 single point with band energies, 3 runs (22 atoms, 40 k-points): from 3.0 min (bands at 4 k-points) to 4.3 min (bands at 10 k-points) on 32 vCPUs (AMD EPYC), summing to 12 min.", "Our DFT code, r²SCAN single point with band energies (22 atoms, 48 k-points, bands at 4 k-points): 10 s on 16 vCPUs (AMD EPYC).", "Our DFT code, r²SCAN DFPT permittivity and Born charges with their ground state (22 atoms, 18 k-points): 3.5 min on 16 vCPUs (AMD EPYC).", "Our DFT code, r²SCAN DFPT Γ-point phonons with their ground state (22 atoms, 18 k-points): 26 min on 16 vCPUs (AMD EPYC).", "pydefect, finite-size charge corrections, 15 runs: 2 to 3 s each on 4 vCPUs, summing to 31 s.", "Its runs, timed or not, include those on the perfect crystal, and the semilocal search for the defect's structures."]}}